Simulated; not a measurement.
{"formula": "La2Pd3AgGe4", "space_group": "P-4m2", "property": "electric field gradients and quadrupole couplings", "method": {"name": "r²SCAN", "program": "our DFT code", "known_error": "In our tests on 74 crystals, 83 quadrupole couplings of various elements lay typically 10% from the measured ones, and within 25% four times in five, though small ones can be far off."}, "notes": ["The gradients are for atoms at rest. Vzz is the tensor's principal value of largest size. A coupling is the size of eQVzz/h, for the isotope's tabulated quadrupole moment Q (Stone, IAEA, INDC(NDS)-0833, 2021). A site's number counts its element's sites in the structure's order."], "caution": "Some of these results are doubtful; see the notes after them.", "structure": {"cell": {"a": 4.395, "c": 10.265}, "sites": [["La", "2g", 0, 0.5, 0.2542], ["Pd", "1a", 0, 0, 0], ["Pd", "2g", 0, 0.5, 0.6205], ["Ag", "1b", 0.5, 0.5, 0], ["Ge", "1c", 0.5, 0.5, 0.5], ["Ge", "1d", 0, 0, 0.5], ["Ge", "2g", 0, 0.5, 0.8628]], "relaxed_in": "r²SCAN", "starting_structure": "a calculated one from the Alexandria database"}, "values": {"sites": {"La": {"Vzz_1e21_V_per_m2": 3.78, "asymmetry": 0.37, "Vzz_axis": "along c", "isotope": "139La", "quadrupole_coupling_size_MHz": 18.8, "highest_NQR_line_MHz": 3.98}, "Pd1": {"Vzz_1e21_V_per_m2": null}, "Pd2": {"Vzz_1e21_V_per_m2": -0.56, "asymmetry": 0.38, "isotope": "105Pd", "quadrupole_coupling_size_MHz": 8.89, "highest_NQR_line_MHz": 2.6}, "Ag": {"Vzz_1e21_V_per_m2": -0.71, "asymmetry": 0.0}, "Ge1": {"Vzz_1e21_V_per_m2": -9.33, "asymmetry": 0.0, "isotope": "73Ge", "quadrupole_coupling_size_MHz": 44.2, "highest_NQR_line_MHz": 7.37}, "Ge2": {"Vzz_1e21_V_per_m2": -9.03, "asymmetry": 0.0, "isotope": "73Ge", "quadrupole_coupling_size_MHz": 42.8, "highest_NQR_line_MHz": 7.13}, "Ge3": {"Vzz_1e21_V_per_m2": 1.77, "asymmetry": 0.19, "isotope": "73Ge", "quadrupole_coupling_size_MHz": 8.38, "highest_NQR_line_MHz": 1.39}}}, "ground_state": {"method": "r²SCAN", "program": "our DFT code", "energy_above_hull_meV_per_atom": 17, "magnetic_order": "none"}, "notes_on_the_results": {"notes": ["In 10²¹ V/m², Vzz comes out as −0.32 (asymmetry 0.00) at Pd1. That isn't given as a value, since it changes much with the k-points.", "The gradient at Pd2 is what is left of large parts that cancel. In our repeats of gradients over 0.3 × 10²¹ V/m² that passed our other checks, our DFT code's and VASP's sizes differed by over a quarter at 3 of 36 sites of Pd and 12 of 55 of Pt.", "At Pd2, Ag, Ge1, Ge2 and Ge3, a coarser mesh of k-points may change the gradient by up to a quarter, or by 0.04 × 10²¹ V/m² where it is small."]}, "run_times": {"this_property": ["Our DFT code, r²SCAN single point with electric field gradients, 2 runs (10 atoms): 17 s (968 k-points) and 33 s (1,960 k-points) on 16 vCPUs (AMD EPYC)."]}}